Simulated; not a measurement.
{"formula": "LaYCu3", "space_group": "Cmcm", "property": "electric field gradients and quadrupole couplings", "method": {"name": "r²SCAN", "program": "dft", "known_error": "In our tests on 74 crystals, 83 quadrupole couplings of various elements lay typically 10% from the measured ones, and within 25% four times in five, though small ones can be far off."}, "notes": ["The gradients are for atoms at rest. Vzz is the tensor's principal value of largest size. A coupling is the size of eQVzz/h, for the isotope's tabulated quadrupole moment Q (Stone, IAEA, INDC(NDS)-0833, 2021). A site's number counts its element's sites in the structure's order."], "caution": "Some of these results are doubtful; see the notes after them.", "structure": {"cell": {"a": 3.82, "b": 26.065, "c": 4.23}, "sites": [["La", "4c", 0, 0.0722, 0.25], ["Y", "4c", 0, 0.7956, 0.25], ["Cu", "4c", 0, 0.3792, 0.25], ["Cu", "4c", 0, 0.4752, 0.25], ["Cu", "4c", 0, 0.6745, 0.25]], "relaxed_in": "r²SCAN", "starting_structure": "a calculated one from the Alexandria database"}, "values": {"sites": {"La": {"Vzz_1e21_V_per_m2": 3.17, "asymmetry": 0.16, "isotope": "139La", "quadrupole_coupling_size_MHz": 15.8, "highest_NQR_line_MHz": 3.38}, "Y": {"Vzz_1e21_V_per_m2": -1.4, "asymmetry": 0.54}, "Cu1": {"Vzz_1e21_V_per_m2": 6.47, "asymmetry": 0.37, "Vzz_axis": "along a", "isotope": "63Cu", "quadrupole_coupling_size_MHz": 34.4, "highest_NQR_line_MHz": 17.6}, "Cu2": {"Vzz_1e21_V_per_m2": 5.79, "asymmetry": 0.23, "Vzz_axis": "along a", "isotope": "63Cu", "quadrupole_coupling_size_MHz": 30.8, "highest_NQR_line_MHz": 15.5}, "Cu3": {"Vzz_1e21_V_per_m2": 5.01, "asymmetry": 0.18, "Vzz_axis": "along a", "isotope": "63Cu", "quadrupole_coupling_size_MHz": 26.7, "highest_NQR_line_MHz": 13.4}}}, "ground_state": {"method": "r²SCAN", "program": "dft", "energy_above_hull_meV_per_atom": 13, "magnetic_order": "none"}, "notes_on_the_results": {"notes": ["By Löwdin's projections, Cu1's d orbitals hold 9.71 electrons, and dxy + dx²−y² − (dxz + dyz)/2 − dz² is 0.00, with z along the axis of Vzz; Cu2's d orbitals hold 9.72 electrons, and dxy + dx²−y² − (dxz + dyz)/2 − dz² is −0.01, with z along the axis of Vzz; Cu3's d orbitals hold 9.71 electrons, and dxy + dx²−y² − (dxz + dyz)/2 − dz² is −0.01, with z along the axis of Vzz. These counts move charge from anions to cations, so they compare only between sites with like neighbours, and to about 0.03 electron. A positive imbalance makes Vzz more positive, but uneven p orbitals, which aren't counted, often outweigh it.", "At La and Y, a coarser mesh of k-points may change the gradient by up to a quarter, or by 0.04 × 10²¹ V/m² where it is small."]}, "run_times": {"this_property": ["r²SCAN single point with electric field gradients, 2 runs (10 atoms): 25 s (960 k-points) and 56 s (2,375 k-points) on 16 vCPUs (AMD EPYC).", "r²SCAN single point (10 atoms, 560 k-points): 21 s on 16 vCPUs (AMD EPYC).", "Together these used 27 vCPU-minutes."]}}